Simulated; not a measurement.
{"formula": "NaBi2IrO6", "space_group": "P2_1/c", "property": "Mössbauer parameters", "of": {"nucleus": "193Ir"}, "method": {"name": "r²SCAN", "program": "dft", "known_error": "These runs use the DFT code's usual PAW data, as the ground state did."}, "notes": ["The hyperfine field rests on the calculated magnetic order, leaves out its orbital and dipolar parts, which can be as large, and isn't given as a value. It has hardly been tested at this nucleus, and may be several times off.", "Spin–orbit coupling is left out, which can move the gradients at and beside Bi and Ir. In our tests it moved some heavy elements' by next to nothing, and Bi's in Bi₂Se₃ by over half.", "The gradients are those of the magnetic state, whose order, uneven filling of the orbitals or slight distortion can give a site a gradient or an asymmetry that the structure's symmetry forbids.", "The gradient at Ir depends on how its open d shell is filled, which spin–orbit coupling, left out here, can change. In our tests on four salts of Fe with nearly degenerate d orbitals, the splittings were mostly 1.6 to 3 times too large.", "The remaining notes are on the crystal's structure and ground state.", "The magnetic orders were compared without spin–orbit coupling, which is strong on Ir, and can change which is lowest.", "r²SCAN can choose the wrong magnetic order, or give one to a crystal that really has none."], "caution": "The crystal's structure or ground state is in some doubt; see the notes after the results.", "structure": {"cell": {"a": 5.5, "b": 6.154, "c": 9.792, "beta": 124.6}, "sites": [["Na", "2a", 0, 0, 0], ["Bi", "4e", 0.2214, 0.0676, 0.7227], ["Ir", "2d", 0.5, 0, 0.5], ["O", "4e", 0.1618, 0.1564, 0.4817], ["O", "4e", 0.2461, 0.7523, 0.416], ["O", "4e", 0.3933, 0.0758, 0.2734]], "relaxed_in": "r²SCAN", "starting_structure": "a calculated one from the Open Quantum Materials Database"}, "values": {"sites": {"Ir": {"isomer_shift_mm_per_s": -0.11, "quadrupole_splitting_mm_per_s": 0.59, "Vzz_1e21_V_per_m2": 3.51, "asymmetry": 0.76, "Vzz_axis": "at 22° to its shortest bond (to O)", "contact_hyperfine_field_T": null}}}, "ground_state": {"method": "r²SCAN", "program": "dft", "energy_above_hull_meV_per_atom": 0, "magnetic_order": "antiferromagnetic"}, "notes_on_the_results": {"notes": ["The parameters are for atoms at rest. Velocities are for the γ ray of 73 keV. The splitting has the sign of eQVzz, for the ground level's tabulated quadrupole moment Q of +751 mb (Stone, IAEA, INDC(NDS)-0833, 2021).", "At Ir the calculation gives a contact hyperfine field of size 52.3 T.", "By Löwdin's projections in the DFT code, Ir's d orbitals hold 6.82 electrons, and dxy + dx²−y² − (dxz + dyz)/2 − dz² is +0.30, with z along the axis of Vzz. These counts move charge from anions to cations, so they compare only between sites with like neighbours, and to about 0.03 electron. A positive imbalance makes Vzz more positive, but uneven p orbitals, which aren't counted, often outweigh it.", "The isomer shift is against Ir metal, from the density at the nucleus by a straight line that is fitted to the measured shifts of 7 sites. So few sites make the known error itself unsure, and five of them are complex ions, which we calculated in salts of our own choice.", "The remaining notes are on the crystal's structure and ground state.", "Without a U, the gap in r²SCAN of a compound with moments on an open d shell can be several times too narrow.", "We don't give the band gap with spin–orbit coupling, which is in doubt."]}, "run_times": {"this_property": ["r²SCAN single point with electric field gradients (20 atoms, 140 k-points, spin-polarised): 1.9 min on 4 vCPUs (Intel Xeon).", "r²SCAN single point (20 atoms, 140 k-points, spin-polarised): 34 s on 16 vCPUs (AMD EPYC).", "Together these used 17 vCPU-minutes."]}}